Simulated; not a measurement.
{"formula": "Ta6Nb3Zn", "space_group": "P2_1/m", "property": "electric field gradients and quadrupole couplings", "method": {"name": "r²SCAN", "program": "dft", "known_error": "In our tests on 74 crystals, 83 quadrupole couplings of various elements lay typically 10% from the measured ones, and within 25% four times in five, though small ones can be far off."}, "notes": ["The gradients are for atoms at rest. Vzz is the tensor's principal value of largest size. A coupling is the size of eQVzz/h, for the isotope's tabulated quadrupole moment Q (Stone, IAEA, INDC(NDS)-0833, 2021). A site's number counts its element's sites in the structure's order.", "Spin–orbit coupling is left out, which can move the gradients at and beside Ta. In our tests it moved some heavy elements' by next to nothing, and Bi's in Bi₂Se₃ by over half."], "caution": "Some of these results are doubtful; see the notes after them.", "values": {"sites": {"Ta1": {"Vzz_1e21_V_per_m2": -3.35, "asymmetry": 0.39, "isotope": "181Ta", "quadrupole_coupling_size_MHz": 257, "highest_NQR_line_MHz": 54.3}, "Ta2": {"Vzz_1e21_V_per_m2": 7.02, "asymmetry": 0.44, "isotope": "181Ta", "quadrupole_coupling_size_MHz": 538, "highest_NQR_line_MHz": 113}, "Ta3": {"Vzz_1e21_V_per_m2": -14.0, "asymmetry": 0.26, "isotope": "181Ta", "quadrupole_coupling_size_MHz": 1074, "highest_NQR_line_MHz": 229}, "Ta4": {"Vzz_1e21_V_per_m2": -4.69, "asymmetry": 0.47, "isotope": "181Ta", "quadrupole_coupling_size_MHz": 359, "highest_NQR_line_MHz": 75.3}, "Ta5": {"Vzz_1e21_V_per_m2": -7.83, "asymmetry": 0.8, "isotope": "181Ta", "quadrupole_coupling_size_MHz": 600, "highest_NQR_line_MHz": 120}, "Ta6": {"Vzz_1e21_V_per_m2": 4.62, "asymmetry": 0.03, "isotope": "181Ta", "quadrupole_coupling_size_MHz": 354, "highest_NQR_line_MHz": 75.8}, "Nb1": {"Vzz_1e21_V_per_m2": 4.27, "asymmetry": 0.63, "Vzz_axis": "at 57° to its shortest bond (to Ta)", "isotope": "93Nb", "quadrupole_coupling_size_MHz": 33.0, "highest_NQR_line_MHz": 5.32}, "Nb2": {"Vzz_1e21_V_per_m2": -1.13, "asymmetry": 0.66, "Vzz_axis": "at 67° to its shortest bond (to Ta)", "isotope": "93Nb", "quadrupole_coupling_size_MHz": 8.72, "highest_NQR_line_MHz": 1.4}, "Nb3": {"Vzz_1e21_V_per_m2": 4.33, "asymmetry": 0.25, "Vzz_axis": "at 41° to its shortest bond (to Ta)", "isotope": "93Nb", "quadrupole_coupling_size_MHz": 33.5, "highest_NQR_line_MHz": 5.56}, "Zn": {"Vzz_1e21_V_per_m2": 0.68, "asymmetry": 0.09, "isotope": "67Zn", "quadrupole_coupling_size_MHz": 2.0, "highest_NQR_line_MHz": 0.6}}}, "structure": {"cell": {"a": 7.959, "b": 4.705, "c": 9.865, "beta": 107.2}, "sites": [["Ta", "2e", 0.0408, 0.25, 0.3945], ["Ta", "2e", 0.2617, 0.25, 0.9985], ["Ta", "2e", 0.3458, 0.25, 0.2965], ["Ta", "2e", 0.4509, 0.25, 0.5918], ["Ta", "2e", 0.6417, 0.25, 0.1885], ["Ta", "2e", 0.8682, 0.25, 0.8013], ["Nb", "2e", 0.1631, 0.25, 0.7032], ["Nb", "2e", 0.7478, 0.25, 0.4992], ["Nb", "2e", 0.9415, 0.25, 0.0953], ["Zn", "2e", 0.5612, 0.25, 0.8846]], "relaxed_in": "r²SCAN", "starting_structure": "a calculated one from the Alexandria database"}, "ground_state": {"method": "r²SCAN", "program": "dft", "energy_above_hull_meV_per_atom": 51, "magnetic_order": "none"}, "notes_on_the_results": {"notes": ["At Nb2, a coarser mesh of k-points changes the gradient by 10%.", "By Löwdin's projections, Nb1's d orbitals hold 4.49 electrons, and dxy + dx²−y² − (dxz + dyz)/2 − dz² is +0.01, with z along the axis of Vzz; Nb2's d orbitals hold 4.42 electrons, and dxy + dx²−y² − (dxz + dyz)/2 − dz² is +0.05, with z along the axis of Vzz; Nb3's d orbitals hold 4.48 electrons, and dxy + dx²−y² − (dxz + dyz)/2 − dz² is −0.02, with z along the axis of Vzz. These counts move charge from anions to cations, so they compare only between sites with like neighbours, and to about 0.03 electron. A positive imbalance makes Vzz more positive, but uneven p orbitals, which aren't counted, often outweigh it.", "At Ta1, Ta2, Ta3, Ta4, Ta5, Ta6 and Zn, a coarser mesh of k-points may change the gradient by up to a quarter, or by 0.04 × 10²¹ V/m² where it is small.", "Where the asymmetry is near 1, Vzz's sign and axis say little."]}, "run_times": {"this_property": ["r²SCAN single point with electric field gradients, 2 runs (20 atoms): 15 s (270 k-points) and 52 s (540 k-points) on 16 vCPUs.", "r²SCAN single point (20 atoms, 270 k-points): 83 s on 16 vCPUs (Intel Xeon).", "Together these used 40 vCPU-minutes."]}}